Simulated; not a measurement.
{"formula": "Ba3AcIr2O9", "space_group": "P6_3/mmc", "property": "relaxed structure and formation energy", "method": {"name": "r²SCAN", "program": "our DFT code", "known_error": "On oxides and halides in our tests, it missed measured formation enthalpies by 0.07 eV per atom and volumes by 1% on average."}, "notes": ["A learned potential took the relaxation's first steps, and DFT finished it. No distortion of lower symmetry was looked for, except any that an order of spins or orbitals brings, so the crystal may be unstable against one.", "The values with spin–orbit coupling rest on a further run, with no atom moved and the spins started along c. All the others leave it out. In our tests on six compounds, our DFT code and VASP differed by 0.01 eV per atom on average in the coupling's effect on the formation energy.", "The hull is built from a list of measured and predicted phases of these elements, in the same method. Most of those were relaxed by a learned potential and then loosely by DFT, which in a few left the potential's cell as it was.", "In our tests the cohesive energies of 22 transition metals missed by 0.4 eV per atom on average, and a compound carries its elements' errors in proportion.", "The states at the Fermi level are averaged over about 0.1 eV.", "A label such as Ba1 counts that element's sites, in the structure's order.", "The formation energy is relative to bcc Ba, fcc Ac, fcc Ir and O₂ molecules.", "Our list of phases has no other structure of this formula, so none was compared.", "Actinium has no stable isotope, so this crystal is radioactive.", "Without a U, r²SCAN can turn an insulating oxide or halide with moments into a metal.", "r²SCAN can give a metal moments that are too large, or that the real one lacks, and can choose the wrong order."], "caution": "Some of these results are doubtful; see the notes after them.", "values": {"formation_energy_eV_per_atom": -2.267, "energy_above_hull_meV_per_atom": 0, "cohesive_energy_eV_per_atom": 5.56, "band_gap_eV": 0.0, "states_at_fermi_level_per_eV_per_atom": 0.34, "unenhanced_sommerfeld_coefficient_mJ_per_K2_per_mol_of_atoms": 0.79, "density_g_per_cm3": 8.09, "volume_Å3_per_atom": 15.97, "magnetic_order": "ferromagnetic", "kind_of_order_is_decided_in_this_method": false, "net_moment_μB_per_formula_unit": 1.0, "formation_energy_with_spin_orbit_eV_per_atom": -2.283, "band_gap_with_spin_orbit_eV": 0.0, "states_at_fermi_level_with_spin_orbit_per_eV_per_atom": 0.45, "dimensions_of_bonding": 3, "is_polar": false, "nearest_neighbours_Å": {"Ir–O": 1.94, "Ac–O": 2.42, "Ba–O": 2.75}, "neighbours": {"Ba1": "12 O at 2.98 Å [BaO₁₂ anticuboctahedron]", "Ba2": "9 O (3 at 2.75 and 6 at 2.99 Å)", "Ac": "6 O at 2.42 Å [AcO₆ octahedron, angles 82 to 98°]", "Ir": "6 O (3 at 1.94 and 3 at 2.06 Å) and 1 Ir at 2.48 Å [IrO₆ octahedron]", "O1": "2 Ir at 2.06 Å (74° apart) and 4 Ba (2 at 2.75 and 2 at 2.98 Å)", "O2": "1 Ir at 1.94 Å, 1 Ac at 2.42 Å and 3 Ba (1 at 2.98 and 2 at 2.99 Å)"}, "shortest_distances_of_other_pairs_Å": {"Ba–Ir": 3.54, "Ba–Ac": 3.89}, "lowest_mixture_of_other_formulas": [{"formula": "Ba4Ir3O10", "space_group": "P2_1/c", "share_of_atoms": 0.567, "formation_energy_eV_per_atom": -1.971, "structure_is_from": "the Materials Project"}, {"formula": "Ba2IrO5", "space_group": "Pnma", "share_of_atoms": 0.267, "formation_energy_eV_per_atom": -2.066, "structure_is_from": "Alexandria"}, {"formula": "Ac2O3", "space_group": "P-3m1", "share_of_atoms": 0.167, "formation_energy_eV_per_atom": -3.6, "structure_is_from": "the Materials Project"}], "energy_above_that_mixture_meV_per_atom": 0}, "structure": {"cell": {"a": 5.951, "c": 15.624}, "sites": [["Ba", "2b", 0, 0, 0.25], ["Ba", "4f", "1/3", "2/3", 0.1164], ["Ac", "2a", 0, 0, 0], ["Ir", "4f", "1/3", "2/3", 0.6706], ["O", "6h", 0.5071, 0.0142, 0.25], ["O", "12k", 0.1784, 0.3568, 0.6003]], "relaxed_in": "r²SCAN", "before_relaxation": {"source": "a guess, made by putting other elements into another crystal's structure, and relaxing or resizing it with learned potentials", "space_group": "P6_3/mmc", "cell": {"a": 5.943, "c": 15.478}, "sites": [["Ba", "2b", 0, 0, 0.25], ["Ba", "4f", "1/3", "2/3", 0.1162], ["Ac", "2a", 0, 0, 0], ["Ir", "4f", "1/3", "2/3", 0.6714], ["O", "6h", 0.5046, 0.0092, 0.25], ["O", "12k", 0.1786, 0.3572, 0.5996]]}}, "notes_on_the_results": {"notes": ["Through its 12 O, Ba1 shares faces with 6 Ba, 2 Ac and 6 Ir, and corners with 6 Ba. Through its 9 O, Ba2 shares faces with 4 Ba and 3 Ir, edges with 3 Ac, and corners with 6 Ba and 3 Ir. Through its 6 O, Ac shares faces with 2 Ba, edges with 6 Ba, and corners with 6 Ir. Through its 6 O, Ir shares faces with 6 Ba and 1 Ir, and corners with 3 Ba and 3 Ac.", "The relaxed crystal is itself among the listed phases, one built by analogy with a form of Ba₃PrIr₂O₉.", "The magnetic order is undecided, since the lowest states are too close to rank with confidence.", "The Ir ions lie on a symmetry axis and, by a rough count from the net moment, may have their d level partly filled. Uniform strains that split it led to no clearly lower state, but no run started from a Jahn–Teller distortion that alternates from ion to ion. So r²SCAN could have missed a gap that needs such a distortion, or an order of the orbitals or charges."]}, "run_times": {"relaxation_and_ground_state": ["The learned potential PET-MAD, first guess at the structure, which DFT may not use (30 atoms): 10 s on 4 vCPUs (Intel Xeon).", "Our DFT code, r²SCAN single point, 2 runs (30 atoms): 21 s (50 k-points, light settings) and 71 s (32 k-points, spin-polarised) on 4 vCPUs (Intel Xeon).", "Our DFT code, r²SCAN single point, 18 runs (spin-polarised): from 23 s (30 atoms, 50 k-points, light settings) to 10 min (60 atoms, 36 k-points, light settings) on 16 vCPUs (Intel Xeon), summing to 41 min.", "Our DFT code, r²SCAN relaxation (30 atoms, 147 k-points, spin-polarised, 6 steps): 4.6 min on 16 vCPUs (Intel Xeon).", "Our DFT code, r²SCAN single point with band energies, 2 runs (30 atoms, 324 k-points, spin-polarised): 2.4 min (bands at 19 k-points) and 2.7 min (bands at 72 k-points) on 16 vCPUs (Intel Xeon).", "Our DFT code, r²SCAN single point with density of states (30 atoms, 50 k-points, 400-point k-mesh for the density of states, spin-polarised): 53 s on 16 vCPUs (Intel Xeon).", "Our DFT code, r²SCAN+SOC single point with density of states (30 atoms, 50 k-points, 400-point k-mesh for the density of states): 13 min on 16 vCPUs (Intel Xeon).", "Together these used 17 vCPU-hours."]}}